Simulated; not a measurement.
{"formula": "Tl3Fe2PaO6", "space_group": "P-3m1", "property": "band gap", "method": {"name": "HSE06, without phonons or spin–orbit coupling, but for the values that name the coupling", "program": "dft", "known_error": "In our tests on 44 magnetic insulators of 3d metals, HSE06 missed the measured gap, mostly an edge of absorption, by 0.7 eV on average, and was usually too wide."}, "notes": ["Whether the gap is direct is judged in the zone of the magnetic cell, which is twice as large as the crystal's primitive cell and folds its bands.", "That is with the moments along c, and is only an estimate, since a magnet's band edges may be other states in the two methods.", "The remaining notes are on the crystal's structure and ground state.", "Few compounds of Pa have been made, so a missing competing phase is likelier than usual.", "r²SCAN+U can choose the wrong magnetic order, or give one to a crystal that really has none."], "structure": {"cell": {"a": 6.202, "c": 7.204}, "sites": [["Tl", "1a", 0, 0, 0], ["Tl", "2d", "1/3", "2/3", 0.2581], ["Fe", "2d", "1/3", "2/3", 0.6821], ["Pa", "1b", 0, 0, 0.5], ["O", "6i", 0.1605, 0.8395, 0.6848]], "relaxed_in": "r²SCAN+U (U = 2.5 eV on Fe)", "starting_structure": "a calculated one from the Alexandria database"}, "values": {"band_gap_eV": 2.37, "gap_type": "indirect", "least_direct_gap_eV": 2.44, "band_gap_with_spin_orbit_eV": 2.21, "sizes_of_the_largest_moments_within_atomic_spheres_μB": {"Fe": 3.32, "O": 0.1}}, "ground_state": {"method": "r²SCAN+U", "program": "dft", "energy_above_hull_meV_per_atom": 131, "band_gap_eV": 2.06, "band_gap_with_spin_orbit_eV": 1.91, "magnetic_order": "antiferromagnetic"}, "notes_on_the_results": {"notes": ["The gap with spin–orbit coupling is HSE06's, less the 0.16 eV that the coupling takes from the gap in r²SCAN+U on this structure."]}, "run_times": {"this_property": ["HSE06 single point with band energies, 2 runs (24 atoms, 24 k-points, bands at 5 k-points, spin-polarised): 5.6 to 6.8 min each on 32 vCPUs (Intel Xeon).", "PBEsol+U single point, 2 runs (24 atoms, 9 k-points, spin-polarised): 17 to 18 s each on 4 vCPUs (Intel Xeon).", "PBEsol+U search for the lowest filling of the orbitals (24 atoms, 9 k-points, spin-polarised, light settings): 47 s on 4 vCPUs (Intel Xeon).", "Together these used 6.7 vCPU-hours."]}}